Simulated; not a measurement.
{"formula": "GeP", "space_group": "R-3m", "property": "lattice thermal conductivity", "of": {"temperature_K": 600}, "method": {"name": "the phonons' Boltzmann equation with three-phonon, four-phonon and isotope scattering but none by electrons, and wave-like tunnelling between branches, on forces from r²SCAN+rVV10", "program": "The DFT code, phono3py 4.13 and FourPhonon 1.3, with our own scripts for the force constants", "known_error": "In our test of r²SCAN+rVV10 near 300 K on 14 crystals of layers or chains, and none of molecules, it was typically a factor of 1.4 from the measured value, and mostly too high. None of those was a metal or a magnet, or held hydrogen."}, "notes": ["The conductivity is a mean over directions, for the perfect lattice as it is at 0 K, whether or not that survives to this temperature.", "The force constants were fitted to the forces in 108 randomly displaced supercells, without the long-range forces of Born charges, which need a gap.", "Across weak bonds the value is the least sure: in three layered crystals, other random supercells moved it by 11 to 24%, and the ratio of the best direction to the worst by up to 37%.", "The strongest bonds set the cubic forces' share, which says little of a loosely held atom.", "The carriers' medians are weighted by the heat that each mode carries, and that of the free path needn't be the product of the other two. These medians follow whichever modes still carry the heat, so more scattering can raise them.", "The carriers' speed along a direction is only its part that way, and the figures that name no direction are of the mean.", "Branches are counted from the lowest at each wavevector.", "The phonons' mesh has 3,969 wavevectors, and a listed mode's share of the heat is that of all its equivalent wavevectors together. The modes nearest Γ also stand for the longer waves that the mesh misses, so their shares, and those of the lowest frequencies, depend on the mesh. The four-phonon rates are sampled at random, so the lifetime and share of a mode that is scattered mostly that way can be far off.", "The grains' walls are taken to scatter every phonon. The values by axis within one grain include tunnelling.", "The heat capacity and the diffusivity too are the vibrations' alone.", "The supercells' electrons are smeared by 0.2 eV, which weakens any anomaly that comes from the Fermi surface.", "Wavevectors q are in the reciprocal axes of the conventional cell."], "caution": "Some of these results are doubtful; see the notes after them.", "values": {"conductivity_W_per_m_K": 21, "conductivity_by_axis_W_per_m_K": {"a": 29, "b": 29, "c": 3.9}, "isotopically_pure_conductivity_W_per_m_K": 23, "conductivity_in_100_nm_grains_W_per_m_K": 11, "conductivity_by_axis_within_one_100_nm_grain_W_per_m_K": {"a": 15, "b": 15, "c": 0.93}, "frequency_below_which_heat_is_carried_in_100_nm_grains_cm-1": {"50%": 99, "90%": 156}, "percent_of_heat_by_the_lowest_three_branches_in_100_nm_grains": 62, "lattice_thermal_diffusivity_mm2_per_s": 11, "isochoric_heat_capacity_MJ_per_m3_K": 1.83, "heat_carriers": {"median_free_path_nm": 69, "median_speed_km_per_s": 2.8, "median_lifetime_ps": 23, "percent_of_heat_capacity_that_carries_half_the_heat": 2.7}, "heat_carriers_along_the_best_direction": {"median_speed_km_per_s": 2.4, "median_lifetime_ps": 22, "percent_of_heat_capacity_that_carries_half_the_heat": 2.0}, "heat_carriers_along_the_worst_direction": {"median_speed_km_per_s": 1.9, "median_lifetime_ps": 220, "percent_of_heat_capacity_that_carries_half_the_heat": 0.02}, "frequency_below_which_heat_is_carried_cm-1": {"50%": 77, "90%": 143}, "percent_of_heat_by_frequency_cm-1": {"0 to 20": 8, "20 to 40": 21, "40 to 60": 12, "60 to 80": 13, "80 to 100": 12, "100 to 120": 15, "120 to 140": 7, "140 to 160": 7, "160 to 180": 3, "over 180": 3}, "percent_of_heat_by_branch": {"1": 15, "2": 30, "3": 29, "4": 11, "5": 13, "6": 1, "7 to 12": 1}, "modes_that_carry_the_most_heat": [{"branch": 3, "at": "q = (1/21, 0, 0)", "equivalent_wavevectors": 6, "frequency_cm-1": 32, "speed_km_per_s": 6.1, "lifetime_ps": 150, "percent_of_heat": 3.7}, {"branch": 3, "at": "q = (0, 0, 1/3)", "equivalent_wavevectors": 2, "frequency_cm-1": 14, "speed_km_per_s": 2.8, "lifetime_ps": 1600, "percent_of_heat": 3.0}, {"branch": 3, "at": "q = (0, 1/21, 1/3)", "equivalent_wavevectors": 6, "frequency_cm-1": 33, "speed_km_per_s": 5.8, "lifetime_ps": 130, "percent_of_heat": 2.5}, {"branch": 2, "at": "q = (1/21, 0, 0)", "equivalent_wavevectors": 6, "frequency_cm-1": 19, "speed_km_per_s": 3.8, "lifetime_ps": 230, "percent_of_heat": 2.1}, {"branch": 3, "at": "q = (1/21, 0, 1/3)", "equivalent_wavevectors": 6, "frequency_cm-1": 34, "speed_km_per_s": 5.8, "lifetime_ps": 100, "percent_of_heat": 2.0}, {"branch": 3, "at": "q = (1/21, 1/21, 1/3)", "equivalent_wavevectors": 12, "frequency_cm-1": 54, "speed_km_per_s": 5.4, "lifetime_ps": 46, "percent_of_heat": 1.3}, {"branch": 2, "at": "q = (1/21, 0, 1/3)", "equivalent_wavevectors": 6, "frequency_cm-1": 21, "speed_km_per_s": 3.5, "lifetime_ps": 180, "percent_of_heat": 1.2}, {"branch": 2, "at": "q = (0, 1/21, 1/3)", "equivalent_wavevectors": 6, "frequency_cm-1": 22, "speed_km_per_s": 3.5, "lifetime_ps": 160, "percent_of_heat": 1.1}], "heat_capacity_weighted_anharmonic_linewidth_percent_of_frequency": 0.85, "cubic_forces_at_classical_thermal_displacements_percent_of_harmonic": 21, "four_phonon_percent_of_heat_carrying_phonons_scattering": 17, "tunnelling_percent_of_conductivity": 0}, "structure": {"cell": {"a": 3.626, "c": 23.023}, "sites": [["Ge", "6c", 0, 0, 0.0531], ["P", "6c", 0, 0, 0.2349]], "relaxed_in": "r²SCAN+rVV10", "starting_structure": "a calculated one from the Alexandria database"}, "ground_state": {"method": "r²SCAN+rVV10", "program": "dft", "energy_above_hull_meV_per_atom": 18, "magnetic_order": "none"}, "notes_on_the_results": {"notes": ["In r²SCAN+rVV10 the crystal has no gap, or one of under 0.1 eV. Heat that electrons carry, which is most of a good metal's, is left out, and so is their scattering of phonons. In our test, InAs, InSb and black phosphorus, whose calculated gaps are under 0.1 eV, came within 13% of their measured conductivities. Cu, TiC and θ-TaN came within 15% of the lattice's part in published calculations that have that scattering, but W was 4 times as high. Al was about 2 to 3.5 times as high as published even without it. TiN, HfN, TaC and NbC, which were checked for their high values, were 4 to 9 times as high as published lattice parts.", "The conductivity would be 28% higher without four-phonon scattering, and 7% lower in the relaxation-time approximation.", "Our own correction for the longest sound waves, which phono3py's mesh samples poorly, gives 8% of the conductivity.", "By the fitted force constants, the lowest optical mode at Γ is 77 cm⁻¹, moving the atoms mostly perpendicular to c, with 71% of its kinetic energy on Ge and 29% on P; and the lowest mode of the waves that double the cell, at q = (0, 0, 3/2), is 28 cm⁻¹, moving the atoms mostly perpendicular to c, with 71% of its kinetic energy on Ge and 29% on P. Under 40 cm⁻¹ the fit can be off by tens of cm⁻¹, and can hide a weak instability. A mode can be low because its atoms are heavy, so these shares needn't show which atom is held most loosely.", "A separate calculation of its harmonic spectrum, by frozen waves, found no imaginary mode at its own wavevectors.", "The remaining notes are on the crystal's structure and ground state.", "The crystal lies 18 meV per atom above another structure of this formula, a measured one (COD 1562070) in space group C2/m.", "The ground state's bands, in r²SCAN+rVV10, touch or overlap only slightly, and that functional can close a real gap."]}, "run_times": {"this_property": ["Drawing of randomly displaced supercells: 1 s on 4 vCPUs (Intel Xeon).", "r²SCAN+rVV10 single point, 112 runs: from 4 s (16 atoms, 48 k-points) to 47 s (32 atoms, 72 k-points) on 16 vCPUs, summing to 22 min.", "phono3py and FourPhonon, phonon Boltzmann transport with three-phonon scattering and randomly sampled four-phonon processes, after a fit of force constants to given forces (4 atoms, 3,969 three-phonon q-points): 6.4 min on 16 vCPUs (AMD EPYC).", "Together these used 7.6 vCPU-hours."]}}